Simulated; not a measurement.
{"series": "H in the O vacancy → the vacancy + H on a nearby anion, in a cell of charge +1, at the vacancy that O234 leaves in a stack of amorphous Al₂O₃ on amorphous InGa₃Zn₂O₈, and in stacks made from the same glass, by the channel's share of In among In and Ga", "what_changes": "the channel's share of In among In and Ga, and with it the glass's own bonds and built-in field, as it rearranged when its cations were replaced. So a change between members is partly an accident of this small cell, and needn't have the sign of the mean over a film", "about": "These values are gathered from the members' own records, and the series may have further members that aren't given here. A pair of members is compared in the methods that have both. The methods disagree on it if two put it in opposite orders, each by more than any stated margin, and it's otherwise too close to tell if one is within that margin. Signs are counted likewise. A percentage is null where the mean size is within the margin. Agreement between methods doesn't show that they're right.", "quantities": [{"quantity": "the barrier from the start, in eV", "methods_and_checks": ["Plane-wave PAW DFT, with waves that fade out about a cutoff of 510 eV and end at 561, the one k-point (¼, ¼, ¼) and 0.01 eV of Gaussian smearing. A learned potential proposed each route, and r²SCAN and HSE06 each relaxed its ends and its elastic band, unless a member's note says otherwise. The other hybrids are single points on HSE06's path, and the other functionals on r²SCAN's. Each member has its own lowest route, so the partner atoms can differ, as well as what the series changes. A route has a start and an end. Each is this route's own local minimum, with the reactants or the products side by side, and their lowest form can lie well under it. Against 10 measured activation energies of H₂'s reaction with dangling bonds and of the H's loss, with zero-point terms, HSE06 was 0.35 eV off on average (16% of their size). That missed our marks, but beat predicting no change between like cases. The others' mean misses were: HISS 0.36 eV (17%), r²SCAN 0.39 eV (18%). At the Si and Ge of a channel, its barriers counted from H₂ in the gas were on average 0.33 eV too low (21%), and its energies to free an H atom 0.48 eV too high (18%). Some of the measured barriers count from H₂ dissolved in the oxide, which could move that first error by 0.1 eV (6%) either way. Those are all in Si, SiGe, SiC or SiO₂, and no other material's, passivant's or step's energy was checked."], "members": [{"member": "25%: a vacancy of O, with amorphous InGa₃Zn₂O₈", "note": "In r²SCAN another route's end, with the products placed otherwise, lies 0.54 eV under this one's, so the barrier from there is that much higher.", "HSE06": 1.9, "HISS": 2.08, "r²SCAN": 1.95}, {"member": "50%: a vacancy of O, with amorphous InGaZnO₄", "HSE06": 1.94, "HISS": 2.19, "r²SCAN": 2.02}, {"member": "75%: a vacancy of O, with amorphous In₃GaZn₂O₈", "HSE06": 2.2, "HISS": 2.49, "r²SCAN": 2.21}], "agreement": {"margin": 0.05, "all methods": {"on_each_member's_sign": {"agree": 3, "disagree": 0}, "on_each_pair's_order": {"agree": 2, "disagree": 0, "too_close_to_tell": 1}}, "HISS against HSE06": {"on_each_member's_sign": {"agree": 3, "disagree": 0}, "on_each_pair's_order": {"agree": 2, "disagree": 0, "too_close_to_tell": 1}, "mean_difference": 0.24, "mean_absolute_difference_as_percent_of_the_mean_size": 11.9, "mean_absolute_difference_in_changes_between_members_as_percent_of_their_mean_size": 36.7}, "r²SCAN against HSE06": {"on_each_member's_sign": {"agree": 3, "disagree": 0}, "on_each_pair's_order": {"agree": 2, "disagree": 0, "too_close_to_tell": 1}, "mean_difference": 0.0467, "mean_absolute_difference_as_percent_of_the_mean_size": 2.3, "mean_absolute_difference_in_changes_between_members_as_percent_of_their_mean_size": 23.3}}}, {"quantity": "the reverse barrier, in eV", "methods_and_checks": ["Plane-wave PAW DFT, with waves that fade out about a cutoff of 510 eV and end at 561, the one k-point (¼, ¼, ¼) and 0.01 eV of Gaussian smearing. A learned potential proposed each route, and r²SCAN and HSE06 each relaxed its ends and its elastic band, unless a member's note says otherwise. The other hybrids are single points on HSE06's path, and the other functionals on r²SCAN's. Each member has its own lowest route, so the partner atoms can differ, as well as what the series changes. A route has a start and an end. Each is this route's own local minimum, with the reactants or the products side by side, and their lowest form can lie well under it. Against 10 measured activation energies of H₂'s reaction with dangling bonds and of the H's loss, with zero-point terms, HSE06 was 0.35 eV off on average (16% of their size). That missed our marks, but beat predicting no change between like cases. The others' mean misses were: HISS 0.36 eV (17%), r²SCAN 0.39 eV (18%). At the Si and Ge of a channel, its barriers counted from H₂ in the gas were on average 0.33 eV too low (21%), and its energies to free an H atom 0.48 eV too high (18%). Some of the measured barriers count from H₂ dissolved in the oxide, which could move that first error by 0.1 eV (6%) either way. Those are all in Si, SiGe, SiC or SiO₂, and no other material's, passivant's or step's energy was checked."], "members": [{"member": "25%: a vacancy of O, with amorphous InGa₃Zn₂O₈", "note": "In r²SCAN another route's end, with the products placed otherwise, lies 0.54 eV under this one's, so the barrier from there is that much higher.", "HSE06": 0.25, "HISS": 0.29, "r²SCAN": 0.13}, {"member": "50%: a vacancy of O, with amorphous InGaZnO₄", "HSE06": 0.44, "HISS": 0.53, "r²SCAN": 0.38}, {"member": "75%: a vacancy of O, with amorphous In₃GaZn₂O₈", "HSE06": 0.78, "HISS": 0.85, "r²SCAN": 0.66}], "agreement": {"margin": 0.05, "all methods": {"on_each_member's_sign": {"agree": 3, "disagree": 0}, "on_each_pair's_order": {"agree": 3, "disagree": 0}}, "HISS against HSE06": {"on_each_member's_sign": {"agree": 3, "disagree": 0}, "on_each_pair's_order": {"agree": 3, "disagree": 0}, "mean_difference": 0.0667, "mean_absolute_difference_as_percent_of_the_mean_size": 13.6, "mean_absolute_difference_in_changes_between_members_as_percent_of_their_mean_size": 9.4}, "r²SCAN against HSE06": {"on_each_member's_sign": {"agree": 3, "disagree": 0}, "on_each_pair's_order": {"agree": 3, "disagree": 0}, "mean_difference": -0.1, "mean_absolute_difference_as_percent_of_the_mean_size": 20.4, "mean_absolute_difference_in_changes_between_members_as_percent_of_their_mean_size": 11.3}}}, {"quantity": "the reaction energy, in eV", "methods_and_checks": ["Plane-wave PAW DFT, with waves that fade out about a cutoff of 510 eV and end at 561, the one k-point (¼, ¼, ¼) and 0.01 eV of Gaussian smearing. A learned potential proposed each route, and r²SCAN and HSE06 each relaxed its ends and its elastic band, unless a member's note says otherwise. The other hybrids are single points on HSE06's path, and the other functionals on r²SCAN's. Each member has its own lowest route, so the partner atoms can differ, as well as what the series changes. A route has a start and an end. Each is this route's own local minimum, with the reactants or the products side by side, and their lowest form can lie well under it. Against 10 measured activation energies of H₂'s reaction with dangling bonds and of the H's loss, with zero-point terms, HSE06 was 0.35 eV off on average (16% of their size). That missed our marks, but beat predicting no change between like cases. The others' mean misses were: HISS 0.36 eV (17%), r²SCAN 0.39 eV (18%). At the Si and Ge of a channel, its barriers counted from H₂ in the gas were on average 0.33 eV too low (21%), and its energies to free an H atom 0.48 eV too high (18%). Some of the measured barriers count from H₂ dissolved in the oxide, which could move that first error by 0.1 eV (6%) either way. Those are all in Si, SiGe, SiC or SiO₂, and no other material's, passivant's or step's energy was checked."], "members": [{"member": "25%: a vacancy of O, with amorphous InGa₃Zn₂O₈", "note": "In r²SCAN another route's end, with the products placed otherwise, lies 0.54 eV under this one's, so the barrier from there is that much higher.", "HSE06": 1.65, "HISS": 1.79, "r²SCAN": 1.82}, {"member": "50%: a vacancy of O, with amorphous InGaZnO₄", "HSE06": 1.5, "HISS": 1.66, "r²SCAN": 1.63}, {"member": "75%: a vacancy of O, with amorphous In₃GaZn₂O₈", "HSE06": 1.41, "HISS": 1.64, "r²SCAN": 1.55}], "agreement": {"margin": 0.05, "all methods": {"on_each_member's_sign": {"agree": 3, "disagree": 0}, "on_each_pair's_order": {"agree": 2, "disagree": 0, "too_close_to_tell": 1}}, "HISS against HSE06": {"on_each_member's_sign": {"agree": 3, "disagree": 0}, "on_each_pair's_order": {"agree": 2, "disagree": 0, "too_close_to_tell": 1}, "mean_difference": 0.177, "mean_absolute_difference_as_percent_of_the_mean_size": 11.6, "mean_absolute_difference_in_changes_between_members_as_percent_of_their_mean_size": 37.5}, "r²SCAN against HSE06": {"on_each_member's_sign": {"agree": 3, "disagree": 0}, "on_each_pair's_order": {"agree": 3, "disagree": 0}, "mean_difference": 0.147, "mean_absolute_difference_as_percent_of_the_mean_size": 9.6, "mean_absolute_difference_in_changes_between_members_as_percent_of_their_mean_size": 16.7}}}]}